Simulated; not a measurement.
{"formula": "Hf3N4", "space_group": "I-43d", "property": "band gap", "method": {"name": "HSE06, without phonons or spin–orbit coupling, but for the values that name the coupling", "program": "dft", "known_error": "In our tests on 150 semiconductors to which it gave 1 to 4 eV, HSE06 missed the measured gap by 0.3 eV on average, and was up to about 1 eV too narrow in ionic ones."}, "notes": ["The change that spin–orbit coupling makes to the gap is from HSE06 made self-consistent with it.", "In our tests on 16 gaps under 4 eV, HSE06 with the coupling was 0.2 eV narrower than measured on average, and it can be 1 eV narrower in an ionic crystal.", "The remaining notes are on the crystal's structure and ground state.", "The measured crystal that matches it was made under high pressure, and may be only metastable at normal pressure.", "A real form can lie above another if it is made at high pressure or temperature. DFT can also misrank two forms, as r²SCAN puts rutile above anatase, and hcp Co above bcc."], "caution": "The crystal's structure or ground state is in some doubt; see the notes after the results.", "values": {"band_gap_eV": 1.95, "gap_type": "direct", "valence_top_at": "Γ", "conduction_bottom_at": "Γ", "least_direct_gap_eV": 1.95, "band_gap_with_spin_orbit_eV": 1.83, "least_direct_gap_with_spin_orbit_eV": 1.83}, "measured": ["The measured band gap is 1.8 eV, at an unstated temperature, by x-ray absorption and emission, taken here to be of the form with space group I-43d (Yablonskikh et al., Physica Status Solidi, 2014).", "A measured gap includes the effects of vibrations and of spin–orbit coupling, which usually narrow it, and an optical one is lower again by the exciton's binding. Where the gap is indirect, a value that isn't said to be direct or indirect may be the lowest direct gap.", "Measured: band gap 1.8 eV (cubic Th3P4 type, nearly direct; spectroscopy combined with theory, soft X-ray spectroscopy).", "Measured: band gap 2.05 eV (soft X-ray absorption and emission spectroscopy).", "Measured: band gap 1.8 eV (cubic (c-Hf3N4))."], "structure": {"cell": {"a": 6.707}, "sites": [["Hf", "12a", 0.375, 0, 0.25], ["N", "16c", 0.065, 0.065, 0.065]], "relaxed_in": "r²SCAN", "starting_structure": "a measured one from the Crystallography Open Database"}, "ground_state": {"method": "r²SCAN", "program": "dft", "energy_above_hull_meV_per_atom": 87, "band_gap_eV": 1.36, "band_gap_with_spin_orbit_eV": 1.25, "magnetic_order": "none"}, "notes_on_the_results": {"notes": ["The remaining notes are on the crystal's structure and ground state.", "The crystal lies 87 meV per atom above another structure of this formula, one from OQMD in space group C2/m."]}, "run_times": {"this_property": ["HSE06 single point with band energies, 2 runs (14 atoms, bands at 1 k-point): 13 s (3×3×3 k-mesh) and 57 s (5×5×5 k-mesh) on 16 vCPUs.", "HSE06+SOC single point with band energies (14 atoms, 3×3×3 k-mesh, bands at 1 k-point): 95 s on 16 vCPUs (AMD EPYC).", "Together these used 44 vCPU-minutes."]}}